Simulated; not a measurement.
{"film": "amorphous In–Ga oxide (In:Ga = 3:1)", "defect": "an oxygen vacancy", "method": "Plane-wave PAW DFT in VASP 6.6.1, with the potentials In_d, Ga_d_GW, Zn, O and H, at 450 eV, in a periodic amorphous cell of about 72 metal atoms, made self-consistent at the one k-point (¼, ¼, ¼). Each run begins with a rough one in PBEsol, which in a charged cell gives a BRMIX warning, as it starts from neutral atoms. Every run is a single point at a structure that r²SCAN relaxed in our DFT code, in a cell that a learned potential had quenched. A defect's structure is a minimum from a search about one site. It needn't be the lowest there, nor its charge the stable one. The cell has one defect for about 100 O, and a uniform background cancels any charge. Its O are matched to the perfect film's by the least movement, which also names any vacant site, and a distance from the defect is from the nearest of that site and its H. The O K edge is the absorption of X-rays by one O's 1s electron, in the dipole approximation, as the mean of three polarisations. The cell is made self-consistent, without spin, with a whole 1s electron or half of one taken from that O and from the cell, in the meta-GGA r²SCAN or LAK. With that density held, the empty levels are found at four special k-points. A line's energy is its level, plus the cost in total energy of the whole hole in the same functional, plus one constant for each method, which puts crystalline ZnO's highest peak at 537.6 eV, the median of seven published spectra, which span 1.1 eV. Lines are Gaussians, 1 eV wide at half height, and there are no vibrations or excitations of a second electron. Everything is for 528 to 548 eV. The edge is where the cross-section first reaches 0.25 Mb, the mean energy is weighted by it, and a peak is a maximum that stands out by 3% of the highest. An initial-state shift is the depth of r²SCAN's 1s level with no hole, less the mean in the perfect cell. For that, the levels of the half of the atoms that lie furthest from the defect are aligned with the perfect cell's. The O is the hydroxyl's, or at a vacancy the one within 4 Å whose level the vacancy changes most, up or down. It's compared with the O at the same site of the perfect film. A film's spectrum would be the mean over all its O. In, Ga and Zn count as bonded to O within 2.65, 2.35 and 2.5 Å, and to H within 2.45, 2.2 and 2.25, and H to O within 1.3.", "film's_making": "The film is modelled by 8 cubic, periodic and stoichiometric cells of 180 atoms, with no surface and no hydrogen of their own. A learned potential cooled each from a melt, at 10 K/ps from 1,900 to 700 K, at no pressure. r²SCAN relaxed the cells to zero pressure, though a cube keeps a shear stress of about 1 GPa, and aged them: it put a vacancy (neutral, and +2) or a proton at each O, or a hydride beside each metal atom, relaxed, undid that and relaxed again, and kept any form that was over 0.04 eV lower with no O–O or metal–metal bond. A wider search can still find lower ones. A sputtered or ALD film isn't made so, and its structure may differ.", "known_errors": "At three sites in r²SCAN with a whole hole, a 3×3×3 mesh in place of the four k-points changed the cross-section by 1% on average, and moved the edge and peaks by at most 0.1 eV, though a faint peak can come or go. No larger cell was tried, and no second code has repeated a spectrum.", "lab_check": "Six measured peaks of crystalline β-Ga₂O₃, In₂O₃ and Mg(OH)₂ were compared with our nearest ones. On the scale that we had fixed beforehand, from the highest peaks of ZnO and MgO, r²SCAN's with a whole hole were 1.0 eV off on average, or 30% of the peaks' spacing, which misses our bar of 15%. That matched different peaks of MgO, so after seeing the spectra we set the scale here on ZnO alone. On it the miss is 0.5 eV (15%) with a whole hole in either functional, which is no fresh test. Half a hole does as well on the oxides, but gives no separate first peak in the hydroxide. The heights weren't checked, and we found no measured spectrum of a film like these or of a defect.", "series": "O K edges: oxygen vacancies in amorphous In–Ga oxide (In:Ga = 3:1)", "cell": {"name": "cell 2, site 144", "atoms_with_no_defect": "In54 Ga18 O108", "side_Å": 13.36, "film's_density_g/cm³": 6.51}, "charge": "0", "metals_about_the_vacant_site_in_the_perfect_film": "In3Ga", "atoms_within_4_Å_of_the_defect_or_described_below,_by_their_numbers_in_this_cell,_xyz_in_Å": "the vacant site: 0.00 0.00 0.00; In 8: 1.45 -1.18 0.39; In 33: -1.18 -1.76 -0.61; In 13: -0.86 2.24 0.80; O 112: -1.48 1.99 -1.17; O 89: 2.75 0.51 -0.36; O 146: 0.97 2.80 -0.58; Ga 66: 2.07 1.69 -1.60; O 98: -2.86 -0.62 -1.26; O 159: 1.23 0.71 -2.85; O 93: 0.35 2.04 2.44; O 78: -2.27 -1.57 1.62; O 139: 0.74 -2.99 1.12; O 133: 2.37 -1.91 -1.50; O 109: 0.54 -0.92 3.28; Ga 62: -2.66 0.99 -2.11; O 104: -0.58 -2.15 -2.79; O 111: -2.81 1.82 1.42; O 150: 3.02 -0.84 2.03; Ga 65: -0.04 0.77 3.74; In 3: 1.36 -1.30 -3.38; In 10: -0.90 -2.36 3.07", "about_this_form": ["In r²SCAN this form's highest filled level lies over the conduction edge or within 0.3 eV of it, so in a larger cell the band may take its electrons.", "The film doesn't go back once this defect is undone, so its changes include a lasting rearrangement."], "O": "atom 139", "is": "the most changed O within 4 Å", "neighbours_(and_how_many_O_each_metal_has)": "In at 2.08 Å (4 O), In at 2.09 Å (5 O), In at 2.63 Å (6 O)", "from_the_defect_Å": 3.28, "in_the_perfect_film": "In at 2.07 Å (6 O), In at 2.23 Å (6 O), In at 2.34 Å (6 O), In at 2.60 Å (6 O)", "moved_from_there_Å": 0.6, "initial-state_shift_in_r²SCAN_eV": -0.83, "of_which_the_change_from_the_perfect_film_eV": -0.92, "absorption_in_the_perfect_film": {"cross-section_in_Mb_at_every_0.5_eV_from_528_eV": {"r²SCAN, whole hole": "0.00 0.00 0.00 0.02 0.09 0.19 0.33 0.62 0.94 0.98 0.87 0.72 0.56 0.50 0.46 0.46 0.48 0.50 0.62 0.76 0.82 0.81 0.73 0.60 0.54 0.51 0.50 0.46 0.37 0.27 0.23 0.21 0.20 0.20 0.23 0.29 0.33 0.34 0.36 0.39 0.41", "r²SCAN, half a hole": "0.00 0.00 0.01 0.05 0.12 0.23 0.41 0.73 1.00 1.13 1.06 0.84 0.69 0.61 0.57 0.56 0.52 0.58 0.71 0.86 0.98 0.98 0.87 0.79 0.73 0.69 0.66 0.59 0.44 0.33 0.28 0.25 0.23 0.24 0.29 0.33 0.34 0.37 0.41 0.44 0.43", "LAK, whole hole": "0.00 0.00 0.00 0.03 0.11 0.21 0.34 0.63 0.93 0.93 0.83 0.69 0.55 0.50 0.48 0.46 0.46 0.48 0.61 0.75 0.79 0.77 0.69 0.58 0.51 0.49 0.47 0.45 0.36 0.27 0.23 0.21 0.19 0.20 0.24 0.30 0.33 0.34 0.36 0.39 0.41"}, "peaks_in_eV_(and_Mb)": {"r²SCAN, whole hole": "532.3 (1.00), 538.2 (0.82)", "r²SCAN, half a hole": "532.6 (1.14), 538.2 (1.00)", "LAK, whole hole": "532.2 (0.96), 538.0 (0.79)"}, "edge_eV": {"r²SCAN, whole hole": 530.75, "r²SCAN, half a hole": 530.57, "LAK, whole hole": 530.71}, "mean_energy_eV": {"r²SCAN, whole hole": 537.82, "r²SCAN, half a hole": 537.82, "LAK, whole hole": 537.83}}, "absorption_with_the_defect": {"cross-section_in_Mb_at_every_0.5_eV_from_528_eV": {"r²SCAN, whole hole": "0.00 0.01 0.06 0.15 0.29 0.45 0.50 0.53 0.61 0.64 0.65 0.60 0.51 0.50 0.50 0.50 0.57 0.68 0.71 0.72 0.69 0.64 0.59 0.54 0.45 0.36 0.30 0.28 0.30 0.32 0.32 0.30 0.31 0.33 0.36 0.39 0.38 0.37 0.40 0.43 0.46", "r²SCAN, half a hole": "0.02 0.08 0.16 0.27 0.43 0.53 0.53 0.62 0.71 0.78 0.80 0.70 0.64 0.60 0.56 0.59 0.71 0.76 0.81 0.85 0.82 0.78 0.78 0.70 0.56 0.43 0.37 0.37 0.37 0.37 0.35 0.34 0.36 0.38 0.41 0.40 0.39 0.41 0.44 0.47 0.51", "LAK, whole hole": "0.00 0.02 0.07 0.17 0.32 0.45 0.48 0.52 0.61 0.63 0.65 0.58 0.49 0.49 0.49 0.48 0.57 0.68 0.68 0.70 0.66 0.60 0.56 0.51 0.42 0.34 0.29 0.28 0.30 0.32 0.31 0.29 0.30 0.34 0.37 0.38 0.37 0.37 0.40 0.43 0.46"}, "peaks_in_eV_(and_Mb)": {"r²SCAN, whole hole": "533.0 (0.65), 537.5 (0.72)", "r²SCAN, half a hole": "532.8 (0.81), 537.5 (0.85)", "LAK, whole hole": "532.9 (0.65), 537.5 (0.70), 542.6 (0.32)"}, "edge_eV": {"r²SCAN, whole hole": 529.87, "r²SCAN, half a hole": 529.41, "LAK, whole hole": 529.79}, "mean_energy_eV": {"r²SCAN, whole hole": 537.98, "r²SCAN, half a hole": 537.75, "LAK, whole hole": 537.96}}, "change_from_the_perfect_film_eV": {"edge": {"r²SCAN, whole hole": -0.88, "r²SCAN, half a hole": -1.16, "LAK, whole hole": -0.92}, "mean energy": {"r²SCAN, whole hole": 0.15, "r²SCAN, half a hole": -0.07, "LAK, whole hole": 0.14}}, "run_times": ["r²SCAN ground state, with core levels and field gradients, in VASP, 2 runs (179 to 180 atoms): 655 to 739 s each on 16 vCPUs (AMD EPYC, Intel Xeon).", "r²SCAN single point with a core hole, and its absorption at that density, in VASP, 2 runs (179 to 180 atoms): 2,249 to 2,951 s each on 16 vCPUs (AMD EPYC, Intel Xeon).", "r²SCAN single point with half a core hole, and its absorption at that density, in VASP, 2 runs (179 to 180 atoms): 2,492 to 2,973 s each on 16 vCPUs (AMD EPYC).", "LAK single point with a core hole, and its absorption at that density, in VASP, 2 runs (179 to 180 atoms): 2,548 to 3,193 s each on 16 vCPUs (AMD EPYC).", "LAK ground state, with core levels and field gradients, in VASP, 2 runs (179 to 180 atoms): 858 to 1,140 s each on 16 vCPUs (AMD EPYC)."]}